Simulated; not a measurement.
{"defect": "N in place of O", "place": "8.8 Å from the electrode's outer plane at interface 1, in the amorphous Al₂O₃", "stack": "amorphous Al₂O₃ between W(110) electrodes with 6.2 more O per nm²", "series": ["N in place of O, in a stack of amorphous Al₂O₃ between W(110) electrodes with 6.2 more O per nm², by its depth", "Impurities in place of O in the middle of the oxide, in a stack of amorphous Al₂O₃ between W(110) electrodes with 6.2 more O per nm², by the element", "N in place of O in the middle of the oxide, for amorphous Al₂O₃ between electrodes, by the electrode"], "model": "The clean cell has 259 atoms and an area of 114 Å², with sides of 10.4 and 11.0 Å. It repeats the electrode and the oxide with no vacuum, so it's a shorted capacitor with two interfaces, whose outer planes of metal are 19.1 Å apart. The electrode is 5 atomic planes of bcc W(110). It has r²SCAN's lattice. The oxide has 7 O atoms beyond its formula for each interface. So thin a glass lies partly in layers along the electrodes. The learned potential PET-MAD melted the oxide and cooled it over 19 ps to its bulk's density, with springs that kept the electrode whole and the layers from mixing. r²SCAN took the lowest of 3 such stacks, tried 14 local disturbances on it (none of the last round lowered it by over 0.06 eV), and relaxed its atoms and period. It is one model, and a real interface has many structures. A barrier comes from a straight line through the oxide's inner potentials, extended towards the metal, though in a glass they can bend. ", "method": "Plane-wave PAW DFT, with waves that fade out about a cutoff of 510 eV and end at 561, a shifted 2×2×1 k-mesh and 0.2 eV of Gaussian smearing, extrapolated to none. The meta-GGA r²SCAN and the screened hybrid HSE06 each relaxed all the atoms, and the meta-GGA LAK is a single point on r²SCAN's structures. Each functional's last run had a search for lower electronic states, and a free spin unless a note says otherwise. A hybrid gives the oxide the widest gap of these, and is the least suited to the metal. The learned potential PET-MAD relaxed 31 starts at this site. r²SCAN relaxed 3 of the resulting forms, and then the lowest with its ions moved as for a higher and a lower charge. HSE06 began from r²SCAN's lowest, from any near rival of another charge, and with those moves if a level lay near the Fermi level. Before r²SCAN's lowest form was chosen, another learned potential relaxed 64 distortions of the best so far, and r²SCAN relaxed 3 of the new forms that it gave. The lattice is the clean stack's. Every formation energy includes r²SCAN's step to a 4×4×1 mesh, which is +0.07 eV. The oxide's band edges are its bulk's in the same functional, lined up by the potential at its inner atoms. A glass's lie in the tails of its bands. The cell is neutral, so any charge on the defect comes from the electrodes, whose Fermi level sets it. Every value is for this cell's 8.8 × 10¹³ defects per cm², with no correction to a lone defect. Inside the oxide that density favours smaller charges, lowers a positive defect's levels and raises a negative one's. No value has vibrations or temperature.", "known_errors": "Against 10 measured barriers for electrons, in stacks with stoichiometric interfaces, HSE06 was 1.34 eV off on average (42% of their size), mostly too low. That failed our check, as it did no better between like cases than predicting no change. Against 8 measured barriers for electrons, in stacks with oxidised interfaces, HSE06 was 0.80 eV off on average (25% of their size), mostly too low. That failed our check, as it did no better between like cases than predicting no change. A defect's shift of the barrier had the measured sign in 9 of 9 cases in HSE06, as a median over sites, though 7 of those medians were under 0.1 eV. No formation energy or size of a shift was checked. Where this model's barriers differ from a real gate's, a defect inside the oxide can take another charge there, and its energy differs by about its charge times that. In r²SCAN, doubling the cell's area (at one k-point) lowered the formation energies of charged defects inside the oxide by 0.07 to 0.21 eV in HfO₂ (four cases, averaging 3.5% of their mean size) and by 0.4 to 0.5 eV in SiO₂ (three, 23%). It moved two in amorphous Al₂O₃ by −0.1 and +0.7 eV, the second of which had rebuilt the small cell's glass, and two at an interface by up to 0.06 eV. A harder search, from other random starts, agreed within 0.02 eV in 22 of 23 sampled cases, and lowered one O vacancy in a glass by 1.4 eV (23%). Both used only PET-MAD. Further starts from another learned potential lowered 5 of 50 cases by over 0.1 eV, by a median of 0.4 eV (19%) and up to 4.8, and the method says whether this case had those. No search annealed, so a lower form can still be missed, above all in a glass.", "notes": ["In r²SCAN Al120 has left its site, 9.4 Å from the electrode's outer plane at interface 2, in the amorphous Al₂O₃, for a place 1.7 Å away and 8.2 Å from the electrode's outer plane at interface 1, in the amorphous Al₂O₃. So the values are of the defect together with that rearrangement.", "The values in LAK are of another structure than r²SCAN's lowest, which doesn't have the same rearrangement.", "In HSE06 and r²SCAN the bonding also changed over 5 Å from the defect (6 bonds), which is particular to this model, and the bands' shifts include that dipole. Atoms there moved by up to 1.6 Å, so in another cell the energy could differ by half an eV or more.", "By a continuum model that is good to about a factor of two, with a charge of −1 its periodic copies raise the formation energy by roughly 0.1 eV, against a lone defect's between the same electrodes.", "In HSE06, LAK and r²SCAN the program warned that some Bader basins are unstable, as they can be in a metal, so those atoms' charges are less sure."], "conventions": "A formation energy exchanges atoms with N₂ molecules and O₂ molecules. Edges and peaks count from the Fermi level, and the near atoms' places from the defect, with z rising through the oxide from interface 1 to 2. The barrier runs from the Fermi level to the oxide's conduction edge, and HSE06's is for its own relaxed stack. The bands' shift fades towards a far electrode because the two are shorted. A peak is one in the density of Kohn–Sham states on the oxide's atoms near the defect, between −5 and +2.8 eV, and isn't a charge transition level. An orbital of both spins that lay wholly on those atoms would count as two states. The defect's charge state counts from the clean site, and is inferred from the count of electrons, the spin and the electrode's gain of Bader electrons, where those agree. Other charge states are given if they were found within 0.7 eV in r²SCAN, or 0.35 in HSE06. The electrode's gain is a tenth to four fifths of the charge, since the oxide's polarisation offsets part of it, and its outer layer can take part.", "the_site_in_the_clean_stack_in_r²SCAN": [{"atom": "O94", "bonds_angstrom": ["Al 1.75", "Al 1.80", "Al 1.94"], "bader_charge": -1.72}], "formation_energy_eV": {"HSE06": 3.39, "LAK": 3.22, "r²SCAN": 3.33}, "inferred_charge_state": {"HSE06": "−1", "LAK": "−1", "r²SCAN": "−1"}, "electron_barrier_of_the_clean_interface_eV": {"HSE06": 1.33, "LAK": 1.11, "r²SCAN": 1.11}, "agreement_of_the_functionals": {"formation_energy": "the same sign in all, with a spread of 0.17 eV, or 5% of its mean size"}, "relaxed_structure": {"HSE06": {"bonds_angstrom": {"N260": {"Al146": 1.84, "Al108": 1.85, "Al193": 1.86, "Al120": 1.93}}, "new_bonds_between_host_atoms_angstrom": {"W66–O248": 2.6, "Al90–O210": 2.05, "Al105–O152": 1.99, "Al108–O236": 2.23, "Al113–O123": 1.87, "O116–Al120": 1.83, "O144–Al151": 2.07, "Al187–O240": 1.99, "O191–Al196": 2.01, "Al192–O223": 1.88, "Al193–O199": 2.05}, "broken_bonds_angstrom": {"W77–O86": 3.18, "Al108–O123": 3.98, "O116–Al193": 2.72, "Al120–O223": 3.52, "Al120–O240": 3.12, "Al127–O191": 2.82, "O132–Al192": 2.78, "O144–Al187": 3.33, "Al150–O210": 2.8}, "largest_move_of_a_host_atom_angstrom": {"within 5 Å": 1.72, "beyond": 1.63}, "near_atoms_angstrom": {"N260": [0.0, 0.0, 0.0], "Al146": [0.93, 1.12, 1.13], "Al108": [-1.79, 0.25, 0.41], "Al193": [0.07, 1.31, -1.32], "Al120": [1.16, -1.43, -0.57], "O199": [-1.7, 1.91, -0.47], "O175": [1.24, 2.33, -0.15], "O152": [2.72, -0.32, -0.42], "O116": [1.13, -0.97, -2.35], "O240": [1.94, 0.04, 2.07], "O231": [0.38, -2.8, 0.37], "O84": [-0.96, 0.88, -2.74], "O236": [-1.97, -1.53, 1.73], "O100": [-2.89, -0.59, -0.76], "O243": [-2.02, 0.98, 2.08], "O169": [1.79, 1.55, -2.34], "O109": [0.47, 2.3, 2.37]}}, "r²SCAN": {"bonds_angstrom": {"N260": {"Al146": 1.84, "Al108": 1.85, "Al193": 1.87, "Al120": 1.93}}, "new_bonds_between_host_atoms_angstrom": {"W66–O248": 2.66, "Al90–O210": 2.06, "Al105–O152": 1.99, "Al108–O236": 2.28, "Al113–O123": 1.87, "O116–Al120": 1.83, "O144–Al151": 2.06, "Al187–O240": 1.98, "O191–Al196": 2.01, "Al192–O223": 1.88, "Al193–O199": 2.08}, "broken_bonds_angstrom": {"W74–O220": 2.71, "W77–O86": 3.15, "Al108–O123": 3.98, "O116–Al193": 2.69, "Al120–O223": 3.5, "Al120–O240": 3.12, "Al127–O191": 2.81, "O132–Al192": 2.78, "O144–Al187": 3.34, "Al150–O210": 2.8}, "largest_move_of_a_host_atom_angstrom": {"within 5 Å": 1.69, "beyond": 1.62}}, "r²SCAN's other form, which is the lowest in LAK": {"bonds_angstrom": {"N260": {"Al193": 1.81, "Al146": 1.84, "Al108": 1.89, "Al120": 1.89}}, "new_bonds_between_host_atoms_angstrom": {"Al192–O223": 1.9}, "broken_bonds_angstrom": {"Al108–O123": 3.28, "Al120–O168": 3.1, "Al120–O223": 2.95, "O132–Al192": 2.66, "O144–Al187": 2.76, "O175–Al193": 2.62}, "largest_move_of_a_host_atom_angstrom": {"within 5 Å": 1.06, "beyond": 0.34}}}, "other_minima_without_the_electronic_search": {"r²SCAN": [{"eV_higher": 0.2, "bonded_to": "four Al"}, {"eV_higher": 0.6, "bonded_to": "three Al"}, {"eV_higher": 0.64, "bonded_to": "three Al"}, {"eV_higher": 0.71, "bonded_to": "four Al"}]}, "electrons": {"HSE06": {"oxide_edges_nearest_the_defect_in_the_clean_stack_eV": {"valence": -4.03, "conduction": 1.41}, "those_edges_as_the_layer_of_defects_shifts_them_eV": {"valence": -3.64, "conduction": 1.8}, "peaks_that_it_adds_in_that_gap": "none found", "bader_electrons_gained_by_the_electrode": -0.45, "bader_charges": {"N260": -2.44, "Al146": 2.54, "Al108": 2.56, "Al193": 2.55, "Al120": 2.57}, "their_changes_from_the_clean_stack": {"Al146": -0.02, "Al108": -0.03, "Al193": -0.02, "Al120": -0.01}, "spin_on_the_near_atoms_muB": 0.0, "shift_of_the_oxide's_bands_eV_by_distance_from_that_interface": {"4 Å": 0.26, "6 Å": 0.38, "10 Å": 0.32, "13 Å": 0.22, "16 Å": 0.13}}, "LAK": {"oxide_edges_nearest_the_defect_in_the_clean_stack_eV": {"valence": -3.31, "conduction": 1.17}, "those_edges_as_the_layer_of_defects_shifts_them_eV": {"valence": -2.55, "conduction": 1.93}, "peaks_that_it_adds_in_that_gap": "none found", "bader_electrons_gained_by_the_electrode": -0.5, "bader_charges": {"N260": -2.48, "Al193": 2.56, "Al146": 2.56, "Al108": 2.58, "Al120": 2.57}, "their_changes_from_the_clean_stack": {"Al193": -0.02, "Al146": -0.01, "Al108": -0.02, "Al120": -0.02}, "spin_on_the_near_atoms_muB": 0.0, "shift_of_the_oxide's_bands_eV_by_distance_from_that_interface": {"4 Å": 0.23, "6 Å": 0.51, "10 Å": 0.7, "13 Å": 0.46, "15 Å": 0.22}}, "r²SCAN": {"oxide_edges_nearest_the_defect_in_the_clean_stack_eV": {"valence": -3.2, "conduction": 1.17}, "those_edges_as_the_layer_of_defects_shifts_them_eV": {"valence": -2.82, "conduction": 1.55}, "peaks_that_it_adds_in_that_gap": "none found", "bader_electrons_gained_by_the_electrode": -0.44, "bader_charges": {"N260": -2.45, "Al146": 2.55, "Al108": 2.57, "Al193": 2.56, "Al120": 2.58}, "their_changes_from_the_clean_stack": {"Al146": -0.02, "Al108": -0.03, "Al193": -0.02, "Al120": -0.01}, "spin_on_the_near_atoms_muB": 0.0, "shift_of_the_oxide's_bands_eV_by_distance_from_that_interface": {"4 Å": 0.25, "6 Å": 0.38, "10 Å": 0.33, "13 Å": 0.22, "16 Å": 0.14}}}, "run_times": ["search of the defect's forms with the learned potential PET-MAD (259 atoms): 382 s on 16 vCPUs (Intel Xeon).", "relaxation with r²SCAN, 2 runs (259 atoms): 66 to 653 s each on 16 vCPUs (AMD EPYC, AMD EPYC 9755).", "single point with r²SCAN, 5 runs (259 atoms): 133 to 565 s each on 32 vCPUs (AMD EPYC, AMD EPYC 9755, Intel Xeon).", "relaxation with r²SCAN, 8 runs (259 atoms): 397 to 1,316 s each on 32 vCPUs (AMD EPYC 9755, Intel Xeon).", "relaxations with a learned potential, and not DFT (259 atoms): 13 s on one shared H100.", "single point with HSE06, 2 runs (259 atoms): 111 to 115 s each on one H200.", "relaxation with HSE06 (259 atoms): 29 s on one H200.", "relaxation with HSE06, 2 runs (259 atoms): 1,013 to 1,124 s each on 60 vCPUs (AMD EPYC, Intel Xeon).", "single point with HSE06, 2 runs (259 atoms): 3,502 to 5,914 s each on 60 vCPUs (AMD EPYC, Intel Xeon).", "relaxation with HSE06 (259 atoms): 33 s on one H100.", "single point with LAK, 3 runs (259 atoms): 511 to 1,693 s each on 32 vCPUs (AMD EPYC, AMD EPYC 9755, Intel Xeon)."]}